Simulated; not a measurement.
{"series": "S in place of C at the dislocations of diamond", "what_changes": "the dislocation", "about": "These values are gathered from the members' own records, and the series may have further members that aren't given here. A pair of members is compared in the methods that have both. The methods disagree on it if two put it in opposite orders, each by more than any stated margin, and it's otherwise too close to tell if one is within that margin. Signs are counted likewise. A percentage is null where the mean size is within the margin. Agreement between methods doesn't show that they're right.", "quantities": [{"quantity": "the binding energy at the best place found, with the Fermi level at mid-gap unless a note says otherwise, in eV (positive for attraction)", "methods_and_checks": ["Plane-wave PAW DFT, on periodic arrays of dislocations 1 to 4 nm apart. r²SCAN relaxed the structures, and the other methods are single points. This kind of calculation missed its small check against measurements. In Si, r²SCAN binds neutral O 44% and neutral B 90% more strongly than measured, and neutral Au 53% more weakly, though measurements average over sites. A weaker check of sites, mostly against images of nitride alloys, passed with 9 of 10: in eight cases in GaN, AlN and diamond (four from one experiment) r²SCAN puts the solute on the observed side of the core, as its size alone would, and in GaN it picks the dislocation that gathers more Al, but not the one that gathers more Mg. Binding energies in other hosts, and the charge levels, are unchecked."], "members": [{"member": "30° Shockley partial", "note": "Its charge is 0 at the core and +1 in the perfect crystal.", "r²SCAN": 3.82, "HSE06": 3.78, "dielectric-dependent r²SCAN hybrid": 3.8}, {"member": "90° Shockley partial (double period)", "note": "Its charge is 0 at the core and +1 in the perfect crystal.", "r²SCAN": 4.23, "HSE06": 4.23, "dielectric-dependent r²SCAN hybrid": 4.23}, {"member": "Frank partial of interstitial type", "note": "Its charge is 0 at the core and +1 in the perfect crystal.", "r²SCAN": 5.42, "HSE06": 5.22, "dielectric-dependent r²SCAN hybrid": 5.35}, {"member": "perfect 60° dislocation (glide set)", "note": "Its charge is 0 at the core and +1 in the perfect crystal.", "r²SCAN": 5.61, "HSE06": 5.43, "dielectric-dependent r²SCAN hybrid": 5.52}, {"member": "Lomer edge dislocation", "note": "Its charge is 0 at the core and +1 in the perfect crystal. Its record lists doubts.", "r²SCAN": 5.86, "HSE06": 5.84, "dielectric-dependent r²SCAN hybrid": 5.87}], "agreement": {"margin": 0.03, "all methods": {"on_each_member's_sign": {"agree": 5, "disagree": 0}, "on_each_pair's_order": {"agree": 10, "disagree": 0}}, "HSE06 against r²SCAN": {"on_each_member's_sign": {"agree": 5, "disagree": 0}, "on_each_pair's_order": {"agree": 10, "disagree": 0}, "mean_difference": -0.088, "mean_absolute_difference_as_percent_of_the_mean_size": 1.8, "mean_absolute_difference_in_changes_between_members_as_percent_of_their_mean_size": 10.3}, "dielectric-dependent r²SCAN hybrid against r²SCAN": {"on_each_member's_sign": {"agree": 5, "disagree": 0}, "on_each_pair's_order": {"agree": 10, "disagree": 0}, "mean_difference": -0.034, "mean_absolute_difference_as_percent_of_the_mean_size": 0.8, "mean_absolute_difference_in_changes_between_members_as_percent_of_their_mean_size": 4.9}}}]}